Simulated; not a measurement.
{"formula": "GaSe", "space_group": "P-6m2", "property": "vacancy", "of": {"defect": "Ga vacancy", "site": ["Ga", "2g", 0, 0, 0.0757], "charge": 0}, "method": {"name": "r²SCAN+rVV10 supercell, relaxed in a fixed cell", "program": "dft", "known_error": "In 25 pure metals the vacancy's energy was 0.3 eV from the measured one on average and up to 1.1 eV off, and five vacancies other than O's in compounds with a gap were 0.2 to 1.1 eV too low; no alloy or metallic compound was checked, and of magnetic compounds only two oxides, whose O vacancies were 0.3 and 0.9 eV too high."}, "notes": ["It is in a supercell of 72 atoms that repeats every 11.3 Å.", "In the compound the chemical potential of Ga is at most its element's, and wherever it is lower, the vacancy costs less by as much.", "This functional tends to spread holes that may really be localised, with a distortion and a deep level, and no starting structure was made to localise a single one.", "Only the neutral defect was calculated, though in a crystal with a gap a charged one may cost less.", "An element's sites are numbered in the order in which the structure lists them.", "The remaining notes are on the crystal's structure and ground state.", "The gap in r²SCAN+rVV10 is typically 20 to 30% too narrow, by our tests."], "values": {"formation_energy_with_its_atom_put_in_its_element_eV": 2.54, "the_same_with_no_atom_moved_eV": 3.68, "element_as": "α-Ga (space group Cmce)", "change_of_net_moment_muB": null}, "structure": {"cell": {"a": 3.755, "c": 16.06}, "sites": [["Ga", "2g", 0, 0, 0.0757], ["Ga", "2h", "1/3", "2/3", 0.4243], ["Se", "2g", 0, 0, 0.3523], ["Se", "2i", "2/3", "1/3", 0.1478]], "relaxed_in": "r²SCAN+rVV10", "starting_structure": "a measured one from the Crystallography Open Database"}, "ground_state": {"method": "r²SCAN+rVV10", "program": "dft", "energy_above_hull_meV_per_atom": 0, "magnetic_order": "none"}, "notes_on_the_results": {"notes": ["Of the sites that DFT relaxed, the cheapest is Ga1.", "Relaxing moves the nearest atoms: 1 Ga by 0.26 Å inwards; 3 Se by between 0.90 Å inwards and 0.05 Å outwards. The only distance that shortens by 0.4 Å or more, to under 3.6 Å, is Ga–Se, from 4.19 to 2.54 Å.", "It has no moment in this cell, where both spins share an odd number of electrons equally, though a lone vacancy would have at least one unpaired. The crystal's gap in r²SCAN+rVV10 is 1.43 eV, and the vacancy leaves 1.0 holes in the valence band or near it. Electrons or holes crowd the band of so small a cell, and an estimate of that, 0.08 eV, has been taken off the energy.", "A learned potential (PET-OMat) gave DFT its first guesses. It also pushed the atoms around this vacancy to look for other minima, and the lowest that it reached in that way led DFT to the form that counts. Such a search can miss a still lower one. Two further starting structures for DFT had a new bond between two of the vacancy's anions. Those gave no clearly lower form. Also relaxed: Ga2 from a pushed guess, 0.02 eV higher (its largest move is Se's 1.17 Å and its shortest new contact is Ga–Se at 2.54 Å); Ga1 from a starting structure with bonded anions, 0.12 eV higher (its largest move is Ga's 0.86 Å and its shortest new contact is Ga–Se at 2.74 Å); Ga2 from a starting structure with bonded anions, 0.14 eV higher (its largest move is Ga's 0.88 Å and its shortest new contact is Ga–Se at 2.74 Å); Ga1 from its first guess, 0.21 eV higher; Ga2 from its first guess, 0.22 eV higher; Ga1 from the undistorted crystal, 0.58 eV higher; Ga2 from the undistorted crystal, 0.60 eV higher."]}, "run_times": {"this_property": ["The learned potential PET-OMat, relaxations of a supercell with a vacancy (71 atoms, 2 defect positions): 75 s on 16 vCPUs (AMD EPYC).", "r²SCAN+rVV10 relaxation in a fixed cell, 9 runs (2×2×2 k-mesh): from 47 s (71 atoms, 4 steps) to 2.5 min (71 atoms, 10 steps) on 16 vCPUs (AMD EPYC), summing to 14 min.", "r²SCAN+rVV10 single point, 22 runs (71 atoms): from 36 s (2×2×2 k-mesh) to 2.2 min (2×2×2 k-mesh, spin-polarised) on 16 vCPUs (AMD EPYC), summing to 30 min.", "r²SCAN+rVV10 single point, 2 runs (8 atoms): 9 s (72 k-points) and 13 s (162 k-points) on 4 vCPUs.", "Together these used 12 vCPU-hours.", "Its runs, timed or not, include those on the perfect crystal, but not any shared ones behind its element's energy."]}}